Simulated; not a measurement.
{"material": "amorphous SiO₂/largely crystalline HfO₂ with an oxide layer of 50% Ge and 50% Sr", "family": "dipole layers between amorphous silica and largely crystalline hafnia", "design": {"dopant": "Ge", "codopant": "Sr", "share": 50}, "added_cations_1e14_per_cm2": {"Ge": 3.63, "Sr": 3.63}, "method": "Learned potentials made this structure. NEP89 quenched the two films, and PET-MAD relaxed them, and then, with every mass set to 25 u, melted the middle of the stack at 5000 K, held it at 3200 K for 4.5 ps, cooled it to 1400 K in 9 ps and then to 100 K, and relaxed it. r²SCAN at 500 eV (PAW, Γ point, dipole correction) then relaxed it for up to 12 steps, towards 0.12 eV/Å. Atoms tagged 0 stayed where the potentials put them, and those tagged 2 moved as one body. The undoped stacks' and crystalline oxides' values were calculated beforehand in the DFT code, with the same PAW files. A threshold shift is the vacuum step of a blank, which is the same stack with a layer of HfO₂, less this stack's.", "check_against_measurements": "This method missed its check: for six elements, differences between mean shifts were 0.32 V off, where 0.25 was allowed and predicting no change gives 0.44. That supports a large change's direction, and not its size. The other quantities are unchecked. No measured shift was compared for Ge. Measured with Sr alone, in other stacks: the most negative of five caps of unknown dose (Kirsch et al., Applied Physics Letters, 2008), whose shifts were 0.25 to 0.6 V in size (Sivasubramani et al., VLSI Symposium 2007).", "limits": "There is no silicon channel, gate metal or fixed charge, and the layer was put at the interface by hand. The potentials have no explicit long-range electrostatics. PET-MAD's energies favour large dipoles more than r²SCAN's do, so it probably exaggerates differences between layers. The slab's free faces can set its gap. The melt's height is fixed by an assumed volume for each oxide, which the added thickness mostly repeats.", "note": "This is one small glass. Its step scatters from glass to glass by 0.6 to 1.2 V, depending on the layer, so only the mean of many is a prediction. A state's shares are as the DFT code divides it among the atoms, and another division would give other shares.", "zero_of_the_shifts": "The blank only adds HfO₂ to HfO₂, which should shift nothing, yet its vacuum step lies 0.26 ± 0.05 V from that of the stack with no layer, for an unknown cause. So the zero of these shifts is unsure by about that much, and those from the blank were mostly more negative than the measured ones.", "threshold_shift_of_all_cells_V": {"mean": -0.64, "standard_error": 0.074, "cells": 128, "mean_from_the_stack_with_no_layer": -0.375}, "r2SCAN": {"vacuum_step_hafnia_less_silica_eV": -1.54, "slab_gap_eV": 3.055, "highest_filled_state_shares": {"Si": 0.05, "O": 0.94, "Hf": 0.0, "Ge": 0.0, "Sr": 0.01}, "lowest_empty_state_shares": {"Si": 0.0, "O": 0.43, "Hf": 0.57, "Ge": 0.0, "Sr": 0.0}, "threshold_shift_V": 0.38, "largest_force_left_eV_per_angstrom": 0.426, "dopants": {"Ge": {"effective_coordination_number": 3.92, "oxygen_bond_angstrom": 1.75, "share_of_its_oxygens_on_Si": 0.07, "share_of_its_oxygens_on_Hf": 0.73}, "Sr": {"effective_coordination_number": 5.35, "oxygen_bond_angstrom": 2.55, "share_of_its_oxygens_on_Si": 0.24, "share_of_its_oxygens_on_Hf": 0.67}}, "Si_O_Si_bridges": 46, "oxygens_on_one_Si": 4, "O_O_bonds": 0}, "structure_from_the_learned_potentials": {"cell_angstrom": [10.5, 10.5, 30.0], "elements": "Si Si O O Si O Si O Si Si O O O O O O Si O O Si O O Si O O O O O Si O O O O Si O O Si Si O O Si O Si Si O O Si Si O O O O O O Si O O O O O O O Si O O Si O Si Si O O Si O O O O O O Hf O Hf O O O Hf O O O O O O O Hf O O Hf O O O Hf O Hf Hf Hf Hf O Hf O Hf Hf O Hf O O O O O Hf O O Hf Hf O O Hf Hf O O O O O O O O O Hf Hf O O O Hf O Hf Hf Ge O Sr O O Ge O O O Ge O O O Sr Ge Sr O Sr O O", "tags": "01010000111000011101111001001111111001100001110001010110001110011110111022211112211121111122122211112122122121122121211221212111121112221121111211111111111111111111", "positions_angstrom": [[4.026, 0.804, 6.432], [7.997, 3.769, 12.309], [7.85, 9.579, 5.586], [7.622, 6.689, 10.232], [6.425, 9.243, 6.344], [7.815, 1.216, 8.8], [9.622, 6.257, 6.262], [5.628, 2.714, 9.08], [4.753, 7.935, 11.252], [2.782, 2.494, 10.953], [1.194, 5.586, 11.901], [0.784, 2.546, 5.741], [5.471, 4.987, 5.793], [0.204, 5.222, 5.561], [9.85, 6.064, 7.88], [5.244, 7.712, 9.702], [6.831, 1.999, 9.889], [1.634, 10.044, 9.886], [6.724, 6.075, 7.854], [6.289, 6.476, 9.345], [10.339, 4.442, 10.02], [3.584, 3.849, 10.523], [0.379, 4.209, 11.544], [9.876, 7.841, 5.914], [8.093, 5.905, 5.752], [4.785, 9.442, 11.873], [2.8, 4.302, 5.681], [1.184, 4.244, 7.754], [7.397, 6.765, 11.839], [7.557, 4.706, 19.231], [1.623, 6.261, 9.387], [2.267, 2.011, 9.487], [7.238, 3.062, 13.579], [4.691, 4.009, 9.373], [5.599, 5.176, 9.985], [3.598, 0.368, 7.966], [8.024, 10.09, 8.71], [1.75, 6.769, 10.917], [5.84, 7.139, 12.175], [4.524, 2.376, 6.276], [1.084, 0.961, 6.045], [5.212, 10.276, 5.96], [9.383, 9.387, 6.156], [8.427, 9.442, 11.705], [9.62, 3.765, 12.471], [6.041, 0.954, 10.806], [1.238, 4.073, 6.142], [2.177, 0.593, 8.754], [4.113, 4.438, 7.933], [7.287, 10.191, 12.587], [6.049, 7.687, 5.945], [3.238, 7.286, 11.421], [2.629, 0.649, 5.564], [7.999, 9.399, 10.148], [5.728, 2.643, 14.128], [6.734, 9.429, 7.946], [9.28, 9.691, 7.761], [1.032, 0.646, 7.632], [7.608, 3.043, 10.899], [1.421, 2.997, 11.774], [1.718, 9.885, 12.612], [10.432, 10.447, 5.463], [4.257, 4.004, 6.376], [0.138, 1.695, 15.981], [7.644, 5.331, 12.487], [0.913, 9.604, 11.295], [0.727, 7.985, 11.145], [0.467, 5.274, 8.774], [5.75, 0.234, 12.208], [8.415, 7.928, 12.348], [5.43, 1.156, 13.525], [6.55, 6.152, 6.259], [5.608, 9.77, 23.725], [8.073, 8.351, 22.382], [3.058, 9.894, 23.838], [6.149, 2.038, 18.355], [8.344, 2.577, 20.431], [0.16, 0.954, 21.753], [1.079, 3.034, 17.454], [0.081, 9.922, 23.881], [9.909, 1.348, 23.528], [10.298, 6.991, 14.772], [0.434, 8.246, 21.946], [7.644, 10.254, 20.209], [9.676, 4.685, 23.395], [1.365, 6.715, 17.003], [4.601, 3.77, 13.612], [10.454, 1.325, 18.476], [2.183, 5.534, 14.52], [2.838, 1.732, 17.786], [3.169, 6.552, 23.766], [8.097, 4.499, 22.211], [3.024, 1.27, 19.695], [0.673, 3.01, 23.675], [8.542, 6.377, 23.856], [6.829, 9.956, 22.155], [1.558, 2.54, 20.229], [5.294, 9.936, 16.716], [5.649, 4.628, 21.728], [3.283, 6.247, 17.521], [5.637, 1.295, 21.919], [3.714, 8.57, 19.909], [4.312, 8.234, 23.276], [2.002, 3.006, 22.149], [6.414, 10.439, 18.235], [2.825, 8.261, 21.862], [1.714, 9.957, 22.232], [4.614, 7.168, 18.729], [4.364, 1.048, 23.529], [9.428, 0.892, 20.128], [10.042, 9.442, 19.672], [9.734, 8.026, 23.433], [0.482, 6.437, 23.737], [6.801, 6.945, 20.432], [2.903, 4.799, 21.922], [4.68, 10.309, 19.398], [5.89, 1.738, 24.537], [6.111, 3.348, 19.974], [2.855, 2.972, 15.629], [8.76, 2.957, 24.237], [7.038, 6.326, 22.339], [9.324, 4.531, 20.193], [8.148, 0.867, 22.807], [0.354, 4.61, 21.736], [4.432, 4.935, 23.43], [6.466, 6.299, 18.448], [4.244, 2.76, 19.995], [2.783, 8.916, 17.961], [4.394, 5.02, 16.2], [3.588, 3.012, 23.6], [9.194, 6.433, 20.941], [2.063, 7.106, 19.717], [5.237, 4.587, 18.506], [5.661, 6.764, 23.713], [2.842, 1.143, 22.008], [1.796, 6.461, 22.168], [4.351, 3.123, 17.323], [9.567, 7.211, 18.438], [6.12, 4.29, 24.217], [8.201, 0.361, 17.179], [0.793, 8.229, 18.481], [5.215, 8.658, 21.496], [8.516, 8.071, 19.904], [6.95, 2.804, 23.297], [3.716, 9.224, 16.449], [10.211, 4.005, 18.556], [8.1, 3.733, 16.657], [0.066, 9.343, 16.84], [3.494, 1.477, 11.884], [9.949, 0.453, 16.975], [2.792, 9.998, 15.253], [2.118, 9.953, 20.218], [9.882, 10.148, 11.632], [3.485, 4.398, 14.826], [5.737, 2.695, 15.749], [0.105, 4.247, 16.005], [3.825, 7.525, 15.97], [2.086, 1.312, 13.912], [0.687, 5.802, 15.589], [2.086, 8.054, 14.01], [2.583, 4.352, 17.859], [8.491, 7.968, 16.121], [7.156, 8.407, 18.334], [7.332, 5.992, 16.743]]}, "structure_after_r2SCAN": {"cell_angstrom": [10.5, 10.5, 30.0], "elements": "Si Si O O Si O Si O Si Si O O O O O O Si O O Si O O Si O O O O O Si O O O O Si O O Si Si O O Si O Si Si O O Si Si O O O O O O Si O O O O O O O Si O O Si O Si Si O O Si O O O O O O Hf O Hf O O O Hf O O O O O O O Hf O O Hf O O O Hf O Hf Hf Hf Hf O Hf O Hf Hf O Hf O O O O O Hf O O Hf Hf O O Hf Hf O O O O O O O O O Hf Hf O O O Hf O Hf Hf Ge O Sr O O Ge O O O Ge O O O Sr Ge Sr O Sr O O", "tags": "01010000111000011101111001001111111001100001110001010110001110011110111022211112211121111122122211112122122121122121211221212111121112221121111211111111111111111111", "positions_angstrom": [[4.026, 0.804, 6.432], [8.159, 3.694, 12.259], [7.85, 9.579, 5.586], [7.716, 6.567, 10.231], [6.425, 9.243, 6.344], [7.815, 1.216, 8.8], [9.622, 6.257, 6.262], [5.628, 2.714, 9.08], [4.878, 7.879, 11.23], [2.838, 2.472, 10.895], [1.353, 5.523, 11.875], [0.784, 2.546, 5.741], [5.471, 4.987, 5.793], [0.204, 5.222, 5.561], [9.85, 6.064, 7.88], [5.378, 7.709, 9.691], [6.855, 2.01, 9.879], [1.712, 10.056, 9.93], [6.724, 6.075, 7.854], [6.364, 6.435, 9.356], [10.397, 4.424, 10.029], [3.586, 3.868, 10.502], [0.516, 4.168, 11.522], [9.876, 7.841, 5.914], [8.093, 5.905, 5.752], [4.898, 9.376, 11.867], [2.8, 4.302, 5.681], [1.184, 4.244, 7.754], [7.503, 6.654, 11.838], [8.577, 4.356, 19.11], [1.647, 6.255, 9.362], [2.267, 2.033, 9.44], [7.631, 2.786, 13.511], [4.703, 4.018, 9.366], [5.618, 5.169, 9.993], [3.598, 0.368, 7.966], [8.024, 10.09, 8.71], [1.86, 6.72, 10.898], [5.959, 7.084, 12.162], [4.524, 2.376, 6.276], [1.084, 0.961, 6.045], [5.212, 10.276, 5.96], [9.383, 9.387, 6.156], [8.572, 9.322, 11.668], [9.758, 3.772, 12.446], [6.182, 0.91, 10.82], [1.238, 4.073, 6.142], [2.177, 0.593, 8.754], [4.113, 4.438, 7.933], [7.433, 10.047, 12.559], [6.049, 7.687, 5.945], [3.37, 7.225, 11.376], [2.629, 0.649, 5.564], [8.097, 9.343, 10.125], [6.163, 2.402, 14.122], [6.734, 9.429, 7.946], [9.28, 9.691, 7.761], [1.032, 0.646, 7.632], [7.685, 3.06, 10.836], [1.508, 2.924, 11.758], [1.862, 9.809, 12.682], [10.432, 10.447, 5.463], [4.257, 4.004, 6.376], [0.881, 1.454, 15.799], [7.691, 5.22, 12.52], [1.05, 9.561, 11.354], [0.875, 7.948, 11.168], [0.467, 5.274, 8.774], [5.933, 0.112, 12.18], [8.565, 7.798, 12.308], [5.611, 0.998, 13.512], [6.55, 6.152, 6.259], [6.642, 9.411, 23.568], [9.107, 7.992, 22.225], [4.092, 9.534, 23.681], [7.832, 1.526, 18.396], [9.447, 2.289, 20.458], [1.202, 0.621, 21.593], [1.868, 2.792, 17.224], [1.115, 9.562, 23.724], [10.943, 0.988, 23.371], [10.961, 6.79, 14.633], [1.485, 7.883, 21.8], [8.64, 9.872, 20.066], [10.71, 4.325, 23.238], [2.169, 6.523, 16.782], [5.146, 3.586, 13.564], [11.178, 1.046, 18.287], [2.826, 5.404, 14.333], [3.521, 1.427, 17.587], [4.203, 6.192, 23.608], [9.131, 4.14, 22.054], [3.936, 0.872, 19.426], [1.707, 2.651, 23.517], [9.576, 6.017, 23.699], [7.863, 9.596, 21.998], [2.64, 2.207, 20.083], [6.264, 9.619, 16.522], [6.668, 4.182, 21.57], [4.07, 6.129, 17.366], [6.671, 0.936, 21.762], [4.742, 8.215, 19.739], [5.346, 7.874, 23.119], [3.036, 2.647, 21.992], [7.432, 10.034, 18.061], [3.859, 7.901, 21.705], [2.748, 9.598, 22.074], [5.576, 6.756, 18.58], [5.398, 0.688, 23.372], [10.367, 0.565, 20.019], [11.031, 9.131, 19.579], [10.768, 7.667, 23.276], [1.516, 6.077, 23.58], [7.806, 6.567, 20.291], [3.937, 4.439, 21.764], [5.663, 9.952, 19.192], [6.924, 1.378, 24.379], [7.238, 2.91, 19.733], [3.406, 2.892, 15.556], [9.794, 2.597, 24.08], [8.072, 5.966, 22.181], [10.335, 4.221, 20.1], [9.182, 0.507, 22.65], [1.397, 4.268, 21.585], [5.466, 4.575, 23.273], [7.429, 5.924, 18.319], [5.363, 2.241, 19.288], [3.801, 8.526, 17.769], [5.095, 4.826, 16.095], [4.623, 2.652, 23.442], [10.199, 6.122, 20.845], [3.063, 6.8, 19.468], [6.382, 4.125, 18.239], [6.695, 6.404, 23.555], [3.876, 0.783, 21.85], [2.83, 6.102, 22.01], [4.975, 2.976, 17.288], [10.527, 6.942, 18.3], [7.155, 3.93, 24.059], [9.108, -0.28, 16.747], [1.73, 8.003, 18.326], [6.246, 8.306, 21.335], [9.499, 7.737, 19.769], [7.984, 2.445, 23.14], [4.671, 8.968, 16.212], [11.157, 3.733, 18.445], [8.862, 3.378, 16.517], [1.132, 9.119, 16.691], [3.66, 1.454, 11.728], [10.804, 0.136, 16.765], [3.693, 9.811, 15.104], [3.114, 9.573, 20.032], [10.004, 10.056, 11.659], [4.091, 4.295, 14.748], [6.27, 2.382, 15.738], [0.814, 4.053, 15.873], [4.692, 7.275, 15.732], [2.731, 1.134, 13.895], [1.368, 5.613, 15.444], [2.64, 7.98, 13.964], [3.39, 4.169, 17.816], [9.198, 7.746, 15.918], [8.081, 8.047, 18.227], [8.242, 5.681, 16.593]]}, "run_times": ["melt and quench of 2 cells with the learned potential PET-MAD, 64 runs (164 atoms): 3,518 to 6,139 s each on 4 vCPUs (AMD EPYC).", "r²SCAN relaxation, 128 runs (164 atoms): 112 to 991 s each on 16 vCPUs (AMD EPYC, Intel Xeon).", "HSE06 single point, 4 runs (164 atoms): 433 to 729 s each on 16 vCPUs (AMD EPYC, Intel Xeon)."]}